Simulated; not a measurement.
{"formula": "Ba2Mg3F10", "space_group": "C2/m", "property": "point defect", "of": {"defect": "La on Ba's site", "site": ["Ba", "4i", 0.2172, 0, 0.3154]}, "method": {"name": "r²SCAN supercell at one k-point, searched from several starting structures in PBEsol, corrected for its size, and set against HSE06's band edges", "program": "VASP 6.6.1, with our DFT code for the band edges and the permittivity, and pydefect 0.10.1 for the correction", "known_error": "Twenty donors' levels were 0.15 eV from measured ones on average, but the seven deeper than 0.1 eV were 0.4 off and the worst 1.4; formation energies were 0.5 eV off for Schottky and Frenkel pairs, nearly all in halides, and a like calculation of neutral oxygen vacancies was 0.8 eV off."}, "notes": ["Each charge's spin was chosen at a k-point that splits degenerate levels, and in PBEsol unless another came close there, so a higher one may be the true one. Only the nearest neighbours are listed, so longer bonds may be left out.", "The remaining notes are on the crystal's structure and ground state.", "The gap of a halide in r²SCAN is typically 25 to 35% too narrow, by our tests."], "caution": "Some of these results are doubtful; see the notes after them.", "structure": {"cell": {"a": 18.487, "b": 5.931, "c": 7.783, "beta": 112}, "sites": [["Ba", "4i", 0.1143, 0, 0.7203], ["Ba", "4i", 0.2172, 0, 0.3154], ["Mg", "4g", 0, 0.2465, 0], ["Mg", "4i", 0.3227, 0, 0.984], ["Mg", "4i", 0.4262, 0, 0.5456], ["F", "4e", 0.25, 0.25, 0], ["F", "4h", 0, 0.2805, 0.5], ["F", "4i", 0.0168, 0, 0.1801], ["F", "4i", 0.2634, 0, 0.7195], ["F", "4i", 0.3664, 0, 0.2566], ["F", "4i", 0.4781, 0, 0.8179], ["F", "8j", 0.1107, 0.2473, 0.0263], ["F", "8j", 0.148, 0.262, 0.4736]], "relaxed_in": "r²SCAN", "starting_structure": "a calculated one from the Materials Project"}, "values": {"stable_charges": null, "transition_levels": null}, "ground_state": {"method": "r²SCAN", "program": "our DFT code", "energy_above_hull_meV_per_atom": 0, "magnetic_order": "none"}, "notes_on_the_results": {"notes": ["Charges from +1 to −3 were calculated, in a supercell of 60 atoms whose images lie 9.7 Å apart. There, at one mean-value k-point, away from Γ, VASP relaxed 24 defect structures with PBEsol, and then, with r²SCAN, the best at each charge that the defect held. A relaxation stops, often at its first step in the second functional, once it is predicted to gain under 4 meV more in the first or 8 meV in the second, and that gain is counted. One that runs out of steps may have up to 50 meV left. The size correction (after Kumagai and Oba) uses a static permittivity of 8.7 to 11.4 by axis. Of two sites it is on the one that is lowest at a charge of +1, by 0.03 eV in PBEsol. Its other charges were started only there, and on another site its levels may differ.", "The band edges are HSE06's, by our DFT code, 9.5 eV apart. Aligned by the mean electrostatic potential, HSE06's valence-band top lies 1.08 eV below r²SCAN's, and its conduction-band bottom 0.26 eV above r²SCAN's, whose gap is 8.15 eV with the supercell's settings. Unless it is said below, a deep level stays put while those edges move, so its depth changes by that edge's shift.", "The defect's levels aren't settled, since at a charge of −2 and −3 the whole cell rearranged. Started from the same rearrangement, the perfect supercell gains nothing that matters in PBEsol, so the rearrangement is the defect's own, and reaches too far for this cell.", "The study goes on without counting those runs of the defect, so none of the numbers below is settled. That leaves no calculated state at a charge of −2, though one there may be stable. It may lie far lower, so any formation energy below may be far too high, and any charge beyond those that were calculated is a guess. As the Fermi level rises through the gap, the defect's charge goes from +1 to 0, then −1. (+1/0) lies 8.19 eV above the valence-band top and 1.30 eV below the conduction-band bottom. (0/−1) lies 9.17 eV above the valence-band top and 0.31 eV below the conduction-band bottom. A missing state could only deepen the donor level.", "At a charge of +1, it has 10 F at 2.39 to 2.91 Å, where Ba had 12 F at 2.60 to 3.12 Å (of which 2 F are now 3.44 Å away). At a charge of 0, with one unpaired electron and 76% of the atoms' spin on one La, it has 10 F at 2.47 to 3.15 Å, where Ba had 12 F at 2.60 to 3.12 Å (of which 2 F are now 3.45 to 3.50 Å away). At a charge of −1, it has 10 F at 2.48 to 3.07 Å, where Ba had 12 F at 2.60 to 3.12 Å (of which 2 F are now 3.53 to 4.21 Å away), and one F atom has moved 1.5 Å away from the defect's site.", "Formation energy, not settled: −1.66 eV with the Fermi level in mid-gap (−6.40 eV at the valence-band top and 1.47 eV at the conduction-band bottom), under the conditions of growth that favour the defect most, with chemical potentials, counted from the elements at 0 K, of −0.78 eV for La and −1.13 eV for Ba, in equilibrium with solid La₂Mg₁₇ from the Materials Project, solid Ba₄La₃F₁₇ (structure by analogy) and solid Ba₂Mg₇F₁₈ (structure by analogy). Where the energy is below zero, the defect would form until it had moved the Fermi level.", "At a charge of 0 the defect can capture a hole from the valence-band top, which frees 8.19 eV. Its luminescence isn't settled, since its levels aren't, so these numbers are only for information. The atoms then move, by 5.1 amu^½ Å in mass-weighted distance, and give 1.73 eV to phonons, so the emission peaks at 6.45 eV. Of that relaxation, 0.73 eV is the correction for the cell's size, mostly for the ions' polarisation beyond it. The motion and its forces are only those within the cell. By the forces that set off that motion, the phonons' mean energy is 41 meV, and so the Huang–Rhys factor is 42. That makes the band 0.63 eV wide at half its height in the cold, and 0.77 eV at 300 K. The two states' parabolas cross 6.0 eV up, which is the classical barrier to capture without light. Any error in HSE06's gap passes into these energies.", "At a charge of −2 and −3 at least one starting structure didn't settle, or rearranged the whole cell, and is left out. Where La has a partly filled d or f shell, its levels are less sure, since r²SCAN misplaces such a shell. The spin isn't settled, since with two unpaired electrons the charge of −1 lies only about 0.09 eV higher than with none.", "These further numbers aren't settled. States at a charge of −2 and −3 aren't counted, since the whole cell rearranged. If they are counted, then by r²SCAN's own states, at +1, 0, −1, −2 and −3, (0/−2) lies 0.35 eV below the conduction-band bottom, and the uncounted state at a charge of −3 misses being stable by 0.46 eV."]}, "run_times": {"this_property": ["Our DFT code, r²SCAN single point (30 atoms, 24 k-points): 8 s on 16 vCPUs (Intel Xeon).", "Our DFT code, HSE06 single point with band energies (30 atoms, 16 k-points, bands at 1 k-point): 2.1 min on 16 vCPUs (AMD EPYC).", "Our DFT code, r²SCAN single point with band energies (30 atoms, 48 k-points, bands at 4 k-points): 13 s on 16 vCPUs (AMD EPYC).", "Our DFT code, r²SCAN DFPT Γ-point phonons, permittivity and Born charges with their ground state (30 atoms, 24 k-points, further k-points of its own for the field's response): 5 s on one H100 GPU.", "pydefect, finite-size charge corrections, 30 runs: 2 to 3 s each on 4 vCPUs, summing to 76 s.", "Its runs, timed or not, include those on the perfect crystal, and any on an element, but not those behind its hull of competing phases."]}}